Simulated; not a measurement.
{"formula": "La3Cu2Al7", "space_group": "R-3m", "property": "electric field gradients and quadrupole couplings", "method": {"name": "r²SCAN", "program": "dft", "known_error": "In our tests on 74 crystals, 83 quadrupole couplings of various elements lay typically 10% from the measured ones, and within 25% four times in five, though small ones can be far off."}, "notes": ["The gradients are for atoms at rest. Vzz is the tensor's principal value of largest size. A coupling is the size of eQVzz/h, for the isotope's tabulated quadrupole moment Q (Stone, IAEA, INDC(NDS)-0833, 2021). A site's number counts its element's sites in the structure's order."], "structure": {"cell": {"a": 5.638, "c": 26.174}, "sites": [["La", "3a", 0, 0, 0], ["La", "6c", 0, 0, 0.1428], ["Cu", "6c", 0, 0, 0.3357], ["Al", "3b", 0, 0, 0.5], ["Al", "18h", 0.1639, 0.8361, 0.2572]], "relaxed_in": "r²SCAN", "starting_structure": "a calculated one from the Open Quantum Materials Database"}, "values": {"sites": {"La1": {"Vzz_1e21_V_per_m2": 8.67, "asymmetry": 0.0, "isotope": "139La", "quadrupole_coupling_size_MHz": 43.2, "highest_NQR_line_MHz": 9.26}, "La2": {"Vzz_1e21_V_per_m2": -3.18, "asymmetry": 0.0, "isotope": "139La", "quadrupole_coupling_size_MHz": 15.8, "highest_NQR_line_MHz": 3.4}, "Cu": {"Vzz_1e21_V_per_m2": -0.92, "asymmetry": 0.0, "Vzz_axis": "along c", "isotope": "63Cu", "quadrupole_coupling_size_MHz": 4.89, "highest_NQR_line_MHz": 2.45}, "Al1": {"Vzz_1e21_V_per_m2": 1.78, "asymmetry": 0.0, "isotope": "27Al", "quadrupole_coupling_size_MHz": 6.31, "highest_NQR_line_MHz": 1.89}, "Al2": {"Vzz_1e21_V_per_m2": 1.1, "asymmetry": 0.16, "isotope": "27Al", "quadrupole_coupling_size_MHz": 3.9, "highest_NQR_line_MHz": 1.16}}}, "ground_state": {"method": "r²SCAN", "program": "dft", "energy_above_hull_meV_per_atom": 0, "magnetic_order": "none"}, "notes_on_the_results": {"notes": ["By Löwdin's projections, Cu's d orbitals hold 9.71 electrons, and dxy + dx²−y² − (dxz + dyz)/2 − dz² is +0.05, with z along the axis of Vzz. These counts move charge from anions to cations, so they compare only between sites with like neighbours, and to about 0.03 electron. A positive imbalance makes Vzz more positive, but uneven p orbitals, which aren't counted, often outweigh it.", "At La1, La2, Al1 and Al2, a coarser mesh of k-points may change the gradient by up to a quarter, or by 0.04 × 10²¹ V/m² where it is small."]}, "run_times": {"this_property": ["r²SCAN single point with electric field gradients (12 atoms, 864 k-points): 10 s on 16 vCPUs (AMD EPYC).", "r²SCAN single point with electric field gradients (12 atoms, 392 k-points): 18 s on 4 vCPUs (AMD EPYC).", "r²SCAN single point (12 atoms, 392 k-points): 23 s on 4 vCPUs (AMD EPYC).", "Together these used 5.4 vCPU-minutes."]}}